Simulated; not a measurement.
{"formula": "Mn3F8·12H2O", "space_group": "P-1", "property": "effective masses", "method": {"name": "r²SCAN+U+rVV10 without spin–orbit coupling or phonons, as the bare bands' conductivity masses, averaged over each edge's carriers at 300 K", "program": "The DFT code and BoltzTraP2 26.3.1"}, "notes": ["A carrier's mass is the harmonic mean over directions.", "The distance to the next band is the least at one k-point, among the states within 0.1 eV of the edge.", "A density-of-states mass is that of one band with both spins which would hold as many carriers.", "The moments are held in their order, which a real crystal may have lost at 300 K. Another order, even of nearly the same energy, can halve or double a heavy mass.", "Values are capped at 50 mₑ. A heavier mass is only rough, and the interpolation's noise can make it far too light.", "These masses can depend strongly on the U, and with the same U two codes differed by a quarter in one of our tests. Real carriers in such a crystal may hop as small polarons, which are left out.", "Coordinates of k are in the reciprocal axes of the conventional cell.", "The remaining notes are on the crystal's structure and ground state.", "In our tests on oxides of divalent Mn or Ni, the gap in r²SCAN with a U was mostly too narrow, by up to 1.8 eV.", "r²SCAN+U+rVV10 can choose the wrong magnetic order, or give one to a crystal that really has none."], "caution": "Some of these results are doubtful; see the notes after them.", "values": {"electron_mass_mₑ": "over 50", "electron_masses_by_direction_mₑ": {"at 7° from the normal to the ab plane": "over 50", "at 7° from b": "over 50", "at 15° from the normal to the bc plane": "over 50"}, "electron_density_of_states_mass_mₑ": 18, "effective_density_of_conduction_states_at_300_K_per_cm3": 1.8e+21, "conduction_bottom_at": "zone-boundary point k = (0, 0.5, −0.5)", "distance_to_the_next_conduction_band_of_its_spin_eV": 0.03, "distance_to_the_conduction_bottom_of_the_other_spin_eV": 1.97, "hole_mass_mₑ": "over 50", "hole_masses_by_direction_mₑ": {"at 8° from a": "over 50", "at 15° from [110]": "over 50", "at 6° from the normal to the ab plane": "over 50"}, "hole_density_of_states_mass_mₑ": 15, "effective_density_of_valence_states_at_300_K_per_cm3": 1.5e+21, "valence_top_at": "zone-boundary point k = (0, 0, 0.5)", "distance_to_the_next_valence_band_of_its_spin_eV": 0.25, "distance_to_the_valence_top_of_the_other_spin_eV": 2.09}, "structure": {"cell": {"a": 6.074, "b": 8.843, "c": 9.198, "alpha": 109.81, "beta": 102, "gamma": 108.95}, "sites": [["Mn", "1a", 0, 0, 0], ["Mn", "2i", 0.1467, 0.6919, 0.3773], ["O", "2i", 0.0435, 0.943, 0.7618], ["O", "2i", 0.1778, 0.2883, 0.0657], ["O", "2i", 0.2317, 0.4231, 0.6228], ["O", "2i", 0.3439, 0.0016, 0.1098], ["O", "2i", 0.417, 0.7033, 0.0251], ["O", "2i", 0.4803, 0.2187, 0.6533], ["H", "2i", 0.0201, 0.0066, 0.3074], ["H", "2i", 0.0974, 0.3234, 0.987], ["H", "2i", 0.1179, 0.8715, 0.7033], ["H", "2i", 0.1868, 0.365, 0.1754], ["H", "2i", 0.2376, 0.4552, 0.5316], ["H", "2i", 0.2648, 0.594, 0.956], ["H", "2i", 0.3269, 0.3524, 0.6241], ["H", "2i", 0.3558, 0.0967, 0.5786], ["H", "2i", 0.3814, 0.8979, 0.0709], ["H", "2i", 0.4663, 0.0859, 0.2199], ["H", "2i", 0.4585, 0.304, 0.0263], ["H", "2i", 0.4968, 0.7608, 0.2306], ["F", "2i", -0.0059, 0.3943, 0.8499], ["F", "2i", 0.1356, 0.909, 0.4122], ["F", "2i", 0.1751, 0.4819, 0.3515], ["F", "2i", 0.2892, 0.7789, 0.6037]], "relaxed_in": "r²SCAN+U+rVV10 (U = 1.7 eV on Mn)", "starting_structure": "a calculated one from the Materials Project"}, "ground_state": {"method": "r²SCAN+U+rVV10", "program": "dft", "energy_above_hull_meV_per_atom": 0, "magnetic_order": "ferromagnetic", "kind_of_order_is_decided_in_this_method": false}, "notes_on_the_results": {"notes": ["Electrons, whose edge lies at the zone-boundary point k = (0, 0.5, −0.5): 87 mₑ at 7° from the normal to the ab plane, 220 at 7° from b and 650 at 15° from the normal to the bc plane, with a harmonic mean of 170. Their density-of-states mass, that of one band with both spins which would hold as many carriers as all their valleys do, is 17.6 mₑ. At the edge's own wavevector, the next band of its spin lies 0.08 eV higher. Among the states within 0.1 eV of the edge, that vertical distance falls to about 0.03 eV. The other spin's edge lies about 1.97 eV higher.", "The valence band comes within 0.02 eV of its top at the zone-boundary point k = (0, 0.5, −0.5) too.", "Holes, whose edge lies at the zone-boundary point k = (0, 0, 0.5): 130 mₑ at 8° from a, 450 at 15° from [110] and 880 at 6° from the normal to the ab plane, with a harmonic mean of 270. Their band comes within 0.02 eV of that edge at the zone-boundary point k = (0, 0.5, −0.5), where the gap counts as direct. Their density-of-states mass, that of one band with both spins which would hold as many carriers as all their valleys do, is 15.4 mₑ. At the edge's own wavevector, the next band of its spin lies 0.29 eV lower. Among the states within 0.1 eV of the edge, that vertical distance falls to about 0.25 eV. The other spin's edge lies about 2.09 eV lower.", "HSE06 puts the conduction bottom at zone-boundary point k = (0, 0, 0.5), so the electrons' masses may differ from these.", "The gap of these bands, 1.32 eV, is well under HSE06's, 2.80, but HSE06 can overstate the gaps of such compounds, so either may be the nearer.", "The remaining notes are on the crystal's structure and ground state.", "The magnetic order is undecided, since the lowest states are too close to rank with confidence."], "on_the_method": {"known_error": "We have no test on magnets or on crystals of molecules or on bands as narrow as its electrons' and holes', whose masses depend strongly on the functional and the U, and whose real carriers often hop as small polarons."}}, "run_times": {"this_property": ["r²SCAN+U+rVV10 single point with band energies, 4 runs (47 atoms, 120 k-points, spin-polarised): from 41 s (bands at 36 k-points) to 97 s (bands at 320 k-points) on 16 vCPUs (AMD EPYC), summing to 5.1 min.", "BoltzTraP2, band interpolation and Boltzmann transport (47 atoms, 4 bands, 71 irreducible k-points): 3 s on 4 vCPUs (AMD EPYC).", "Together these used 82 vCPU-minutes."]}}